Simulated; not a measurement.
{"formula": "AgMnPaS4", "space_group": "Imma", "property": "band gap", "method": {"name": "HSE06, without phonons or spin–orbit coupling, but for the values that name the coupling", "program": "dft", "known_error": "In our tests on eight chalcogenides of divalent manganese, HSE06 missed the measured gap by 0.3 eV on average, and was about 1 eV too narrow in the one oxide."}, "notes": ["Whether the gap is direct is judged in the zone of the magnetic cell, which is twice as large as the crystal's primitive cell and folds its bands.", "That is with the moments along c, and is only an estimate, since a magnet's band edges may be other states in the two methods.", "The remaining notes are on the crystal's structure and ground state.", "Few compounds of Pa have been made, so a missing competing phase is likelier than usual.", "r²SCAN can choose the wrong magnetic order, or give one to a crystal that really has none."], "caution": "The crystal's structure or ground state is in some doubt; see the notes after the results.", "values": {"band_gap_eV": 1.85, "gap_type": "direct", "least_direct_gap_eV": 1.85, "band_gap_with_spin_orbit_eV": 1.7}, "structure": {"cell": {"a": 7.541, "b": 8.177, "c": 10.321}, "sites": [["Ag", "4e", 0, 0.25, 0.6692], ["Mn", "4c", 0.25, 0.25, 0.25], ["Pa", "4a", 0, 0, 0], ["S", "8h", 0, 0.0386, 0.251], ["S", "8i", 0.2315, 0.25, 0.9965]], "relaxed_in": "r²SCAN", "starting_structure": "a calculated one from the Alexandria database"}, "ground_state": {"method": "r²SCAN", "program": "dft", "energy_above_hull_meV_per_atom": 0, "band_gap_eV": 0.82, "band_gap_with_spin_orbit_eV": 0.67, "magnetic_order": "antiferromagnetic"}, "notes_on_the_results": {"notes": ["The gap with spin–orbit coupling is HSE06's, less the 0.15 eV that the coupling takes from the gap in r²SCAN on this structure.", "The remaining notes are on the crystal's structure and ground state.", "The ground state's band edges weren't searched for again with spin–orbit coupling, so its gap with that may be too wide."]}, "run_times": {"this_property": ["HSE06 single point with band energies (28 atoms, 18 k-points, bands at 7 k-points, spin-polarised): 11 min on 32 vCPUs (Intel Xeon)."]}}